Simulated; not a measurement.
{"formula": "CaWO4", "space_group": "I4_1/a", "property": "the electronic and static permittivities, Born charges and optical vibrations at Γ", "method": {"name": "the dielectric response, starting from the crystal as relaxed in PBE", "program": "our DFT code", "run_in": "PBE", "as_run": ["Our DFT code calculated the response to a field and the vibrations at Γ by perturbation theory in PBE, for the relaxed crystal."], "by_quantity": ["birefringence: PBE, of the electrons alone, at long wavelengths; in size", "refractive index: PBE, of the electrons alone, at long wavelengths"], "in_general": "Perturbation theory gives the electronic permittivity and, except in most magnets, the Born charges. Where it can't take the ground state's functional, another stands in. Harmonic vibrations give the ions' part. Against measurements, r²SCAN's electronic permittivity was typically 5% off (HSE06's 2%), at worst 31% high or 66% low, and the top frequency 3%. Across 120 crystals, r²SCAN's static permittivity was typically 4% off below 20, and 21% above. Our DFT code gives the electrons' response and force constants. A repeat uses VASP. Our own scripts take slopes where runs give only forces or Berry phases, impose symmetry and sum rules, find the modes, and apply Gonze and Lee's formulas."}, "notes": ["Our DFT code calculated the response to a field and the vibrations at Γ by perturbation theory in PBE, for the relaxed crystal."], "structure": {"origin_choice": 2, "cell": {"a": 5.305, "c": 11.523}, "sites": [["Ca", "4a", 0, 0.25, 0.125], ["W", "4b", 0, 0.25, 0.625], ["O", "16f", 0.149, 0.0075, 0.7102]], "relaxed_in": "PBE", "starting_structure": "a measured one from the Crystallography Open Database"}, "values": {"electronic_permittivity": 3.73, "static_permittivity": 11.4, "refractive_index": 1.932, "birefringence": 0.014, "lowest_optical_vibration_at_Γ_in_cm⁻¹": 83, "highest_vibration_at_Γ_without_the_longitudinal_shift_in_cm⁻¹": 892, "highest_vibration_at_Γ_with_the_longitudinal_shift_in_cm⁻¹": 892}, "notes_on_the_results": {"notes": ["Electronic permittivity ε∞, with the ions held: 3.71 in the plane of a and b and 3.77 along c, with a mean of 3.73. Well below the gap and above the vibrations, the mean gives a refractive index of 1.932, and the birefringence is 0.014, with the higher index for a field along c.", "Born charges in e, as means over directions: Ca +2.87, W +4.38, O −1.81 (principal values −3.18, −1.20 and −1.06).", "Static permittivity, with the ions free and the cell held: 12.0 in the plane of a and b and 10.4 along c, with a mean of 11.4. Of the 7.70 that the ions add to the mean, 4.05 comes from the vibration at 176 cm⁻¹ (kinetic energy 82% Ca), 1.27 from that at 228 cm⁻¹ (83% O and 12% Ca) and 0.70 from that at 284 cm⁻¹ (90% O). The lowest vibration that adds 0.1 or more is at 139 cm⁻¹ (92% O), and adds 0.13. The polar vibrations' mean frequency, weighted by what each adds and taken over inverse squares, is 199 cm⁻¹.", "Optical vibrations at Γ, without the longitudinal shift, run from 83 to 892 cm⁻¹, and number 33. The lowest one's kinetic energy is 84% W and 14% O, and the highest one's 100% O. With the field that a long polar wave brings, the polar vibrations reach 870 cm⁻¹ at most, so the highest frequency is still the 892 of one that isn't polar."]}, "run_times": {"this_calculation": ["Our DFT code, PBE DFPT Γ-point phonons, permittivity and Born charges with their ground state (12 atoms, 75 k-points): 2.3 min on 16 vCPUs (Intel Xeon)."]}}